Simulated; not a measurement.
{"material": "amorphous SiO₂/largely crystalline HfO₂ with an oxide layer of 75% Ta and 25% Nb", "family": "dipole layers between amorphous silica and largely crystalline hafnia", "design": {"dopant": "Ta", "codopant": "Nb", "share": 25}, "added_cations_1e14_per_cm2": {"Nb": 1.81, "Ta": 5.44}, "method": "Learned potentials made this structure. NEP89 quenched the two films, and PET-MAD relaxed them, and then, with every mass set to 25 u, melted the middle of the stack at 5000 K, held it at 3200 K for 4.5 ps, cooled it to 1400 K in 9 ps and then to 100 K, and relaxed it. r²SCAN at 500 eV (PAW, Γ point, dipole correction) then relaxed it for up to 12 steps, towards 0.12 eV/Å. Atoms tagged 0 stayed where the potentials put them, and those tagged 2 moved as one body. The undoped stacks' and crystalline oxides' values were calculated beforehand in the DFT code, with the same PAW files. A threshold shift is the vacuum step of a blank, which is the same stack with a layer of HfO₂, less this stack's.", "check_against_measurements": "This method missed its check: for six elements, differences between mean shifts were 0.32 V off, where 0.25 was allowed and predicting no change gives 0.44. That supports a large change's direction, and not its size. The other quantities are unchecked. No measured shift was compared for Nb.", "limits": "There is no silicon channel, gate metal or fixed charge, and the layer was put at the interface by hand. The potentials have no explicit long-range electrostatics. PET-MAD's energies favour large dipoles more than r²SCAN's do, so it probably exaggerates differences between layers. The slab's free faces can set its gap. The melt's height is fixed by an assumed volume for each oxide, which the added thickness mostly repeats.", "note": "This is one small glass. Its step scatters from glass to glass by 0.6 to 1.2 V, depending on the layer, so only the mean of many is a prediction. A state's shares are as the DFT code divides it among the atoms, and another division would give other shares.", "zero_of_the_shifts": "The blank only adds HfO₂ to HfO₂, which should shift nothing, yet its vacuum step lies 0.26 ± 0.05 V from that of the stack with no layer, for an unknown cause. So the zero of these shifts is unsure by about that much, and those from the blank were mostly more negative than the measured ones. This layer's mean shift is negative from the blank and positive from the stack with no layer, so the calculation doesn't show which way it moves a threshold.", "threshold_shift_of_all_cells_V": {"mean": -0.196, "standard_error": 0.076, "cells": 127, "mean_from_the_stack_with_no_layer": 0.067}, "r2SCAN": {"vacuum_step_hafnia_less_silica_eV": -1.666, "slab_gap_eV": 3.369, "highest_filled_state_shares": {"O": 0.95, "Si": 0.0, "Hf": 0.05, "Ta": 0.0, "Nb": 0.0}, "lowest_empty_state_shares": {"O": 0.35, "Si": 0.01, "Hf": 0.03, "Ta": 0.5, "Nb": 0.12}, "threshold_shift_V": 0.612, "largest_force_left_eV_per_angstrom": 0.084, "dopants": {"Nb": {"effective_coordination_number": 4.4, "oxygen_bond_angstrom": 1.907, "share_of_its_oxygens_on_Si": 0.22, "share_of_its_oxygens_on_Hf": 0.56}, "Ta": {"effective_coordination_number": 4.99, "oxygen_bond_angstrom": 1.935, "share_of_its_oxygens_on_Si": 0.31, "share_of_its_oxygens_on_Hf": 0.59}}, "Si_O_Si_bridges": 41, "oxygens_on_one_Si": 14, "O_O_bonds": 0}, "structure_from_the_learned_potentials": {"cell_angstrom": [10.5, 10.5, 30.0], "elements": "O Si O O O Si Si Si Si O O Si O O Si O O Si O O O Si O O O O O Si Si Si O O O O O Si O Si O Si O O O Si Si O O O Si Si O O Si O Si O O O O O O Si O O Si O O O O O O Si Hf O O Hf O Hf O Hf O O Hf O Hf O O O O O Hf Hf Hf O O Hf O O O Hf O Hf O Hf O O O O Hf Hf Hf Hf O Hf O O O Hf O O O O O Hf O Hf O O O O Hf O O O O Hf O O O O O Hf O O O Ta Ta Nb O Ta O O O O O O O Nb O Ta O O O O O O Ta O O O Ta O", "tags": "0001011010000111101011011110001101000101110000011001111010000110010101112222112111222211111122212211222211112211122221122121221111122111212222111111111111111111111111111111", "positions_angstrom": [[9.705, 2.914, 5.356], [5.353, 4.503, 6.766], [2.316, 9.972, 5.88], [2.358, 2.775, 11.148], [0.91, 6.389, 7.696], [5.0, 7.804, 13.665], [6.25, 9.37, 11.152], [0.956, 6.766, 6.097], [0.117, 8.074, 10.627], [6.154, 0.969, 7.962], [7.594, 1.298, 5.794], [10.492, 2.656, 8.506], [0.578, 3.699, 7.41], [9.337, 7.125, 10.236], [3.166, 1.395, 10.879], [1.445, 7.36, 9.995], [2.324, 0.091, 10.366], [9.18, 1.547, 6.132], [7.355, 8.673, 10.221], [6.654, 5.392, 6.387], [0.251, 8.155, 12.218], [0.214, 7.88, 13.792], [1.204, 1.643, 8.884], [8.796, 3.617, 14.754], [5.76, 8.361, 12.334], [3.849, 0.902, 12.245], [4.372, 6.332, 13.35], [7.882, 5.614, 7.393], [3.874, 9.891, 6.417], [2.011, 6.292, 8.882], [10.472, 9.664, 10.224], [6.621, 6.194, 10.149], [5.508, 2.968, 6.249], [6.785, 5.342, 13.133], [10.183, 0.298, 5.783], [0.75, 9.684, 6.346], [4.953, 0.424, 5.714], [7.811, 7.246, 9.678], [9.308, 1.839, 7.731], [2.798, 4.328, 11.011], [8.593, 2.053, 12.023], [4.278, 1.792, 9.739], [0.666, 5.363, 5.274], [6.073, 1.426, 6.396], [3.725, 6.947, 6.579], [9.153, 5.271, 6.548], [5.13, 4.514, 8.388], [2.283, 4.866, 9.567], [8.636, 3.37, 11.06], [10.303, 4.247, 6.089], [4.221, 5.457, 6.122], [9.746, 3.201, 9.872], [1.058, 0.03, 9.345], [7.675, 0.702, 14.247], [6.36, 4.673, 9.559], [3.804, 10.355, 7.981], [9.114, 4.579, 12.059], [2.442, 7.147, 5.643], [4.506, 8.368, 6.342], [0.769, 9.697, 7.979], [0.193, 8.203, 5.88], [7.358, 1.334, 12.791], [6.916, 0.128, 11.866], [7.91, 7.113, 8.043], [4.909, 0.551, 8.931], [9.508, 6.773, 13.988], [7.689, 4.542, 8.614], [7.009, 3.63, 10.69], [3.37, 6.848, 8.176], [5.196, 9.921, 10.066], [4.469, 4.426, 11.142], [7.695, 0.548, 15.854], [0.899, 6.598, 24.288], [0.891, 2.596, 22.72], [0.899, 5.122, 22.904], [4.397, 1.344, 24.3], [2.002, 5.394, 17.818], [7.752, 7.846, 20.542], [2.649, 5.448, 24.72], [8.036, 3.804, 16.623], [2.134, 1.074, 19.712], [6.042, 6.598, 17.601], [6.147, 4.008, 23.194], [6.149, 0.196, 24.726], [0.896, 1.341, 24.299], [7.895, 10.375, 22.905], [8.23, 6.083, 19.57], [9.744, 4.682, 17.332], [1.341, 8.883, 18.808], [9.608, 3.892, 20.993], [4.861, 2.406, 16.562], [4.396, 7.969, 20.662], [7.898, 6.597, 24.29], [4.394, 7.845, 22.712], [0.897, 10.376, 22.898], [1.252, 3.796, 16.752], [2.646, 2.638, 24.674], [7.892, 2.598, 22.714], [4.611, 0.879, 17.893], [6.292, 4.96, 19.395], [6.15, 7.887, 24.668], [7.896, 1.346, 24.298], [4.398, 10.372, 22.911], [2.647, 4.006, 23.198], [6.727, 9.857, 16.539], [5.932, 6.639, 20.49], [2.682, 9.094, 21.123], [6.167, 9.146, 20.977], [6.147, 9.259, 23.196], [9.646, 9.262, 23.184], [6.041, 10.224, 18.711], [2.708, 10.243, 18.457], [4.672, 1.2, 15.068], [4.398, 6.592, 24.295], [2.641, 7.89, 24.665], [9.64, 2.642, 24.676], [7.893, 7.847, 22.705], [0.906, 2.26, 20.626], [6.803, 1.078, 19.794], [9.648, 5.453, 24.718], [4.396, 5.121, 22.905], [8.054, 3.591, 18.871], [9.648, 7.893, 24.655], [1.011, 8.01, 20.495], [4.394, 2.594, 22.715], [2.646, 9.258, 23.19], [2.035, 10.372, 16.568], [4.305, 4.662, 19.252], [2.316, 3.823, 21.056], [0.256, 2.105, 16.392], [7.985, 2.369, 20.625], [9.648, 0.198, 24.716], [6.148, 5.446, 24.718], [9.67, 1.324, 20.575], [9.593, 8.641, 20.937], [3.362, 0.3, 14.011], [2.643, 0.196, 24.719], [1.469, 0.929, 14.137], [7.897, 5.125, 22.903], [0.9, 7.847, 22.701], [6.144, 2.639, 24.669], [9.645, 4.01, 23.199], [6.465, 3.84, 20.998], [7.357, 8.612, 18.652], [3.046, 2.986, 16.816], [8.531, 5.186, 13.776], [5.488, 5.615, 15.967], [2.54, 5.01, 19.534], [8.98, 7.709, 16.654], [0.495, 0.364, 15.636], [2.832, 6.69, 20.384], [3.677, 5.747, 15.716], [6.024, 4.151, 17.388], [1.233, 4.563, 14.926], [2.077, 5.234, 12.147], [5.636, 3.927, 15.057], [9.155, 0.144, 16.309], [5.3, 4.081, 12.919], [0.808, 3.544, 19.013], [7.284, 7.92, 16.763], [7.579, 5.619, 15.71], [6.154, 2.428, 12.926], [3.923, 8.914, 14.097], [3.629, 3.812, 13.604], [0.416, 6.13, 19.922], [0.055, 9.209, 14.651], [9.718, 4.843, 19.287], [5.952, 7.474, 15.057], [4.365, 9.061, 18.943], [1.624, 7.168, 14.16], [2.528, 5.528, 14.003], [7.138, 1.907, 16.563]]}, "structure_after_r2SCAN": {"cell_angstrom": [10.5, 10.5, 30.0], "elements": "O Si O O O Si Si Si Si O O Si O O Si O O Si O O O Si O O O O O Si Si Si O O O O O Si O Si O Si O O O Si Si O O O Si Si O O Si O Si O O O O O O Si O O Si O O O O O O Si Hf O O Hf O Hf O Hf O O Hf O Hf O O O O O Hf Hf Hf O O Hf O O O Hf O Hf O Hf O O O O Hf Hf Hf Hf O Hf O O O Hf O O O O O Hf O Hf O O O O Hf O O O O Hf O O O O O Hf O O O Ta Ta Nb O Ta O O O O O O O Nb O Ta O O O O O O Ta O O O Ta O", "tags": "0001011010000111101011011110001101000101110000011001111010000110010101112222112111222211111122212211222211112211122221122121221111122111212222111111111111111111111111111111", "positions_angstrom": [[9.705, 2.914, 5.356], [5.353, 4.503, 6.766], [2.316, 9.972, 5.88], [2.492, 2.838, 11.169], [0.91, 6.389, 7.696], [5.236, 7.904, 13.628], [6.336, 9.422, 11.054], [0.956, 6.766, 6.097], [0.145, 8.09, 10.638], [6.154, 0.969, 7.962], [7.594, 1.298, 5.794], [10.492, 2.656, 8.506], [0.578, 3.699, 7.41], [9.352, 7.141, 10.28], [3.208, 1.399, 10.933], [1.455, 7.356, 9.998], [2.337, 0.129, 10.38], [9.18, 1.547, 6.132], [7.432, 8.743, 10.112], [6.654, 5.392, 6.387], [0.32, 8.217, 12.228], [0.457, 7.904, 13.788], [1.204, 1.643, 8.884], [9.102, 3.636, 14.764], [5.967, 8.429, 12.288], [3.84, 0.873, 12.31], [4.692, 6.378, 13.379], [7.882, 5.614, 7.393], [3.874, 9.891, 6.417], [2.011, 6.292, 8.882], [10.495, 9.674, 10.224], [6.64, 6.246, 10.137], [5.508, 2.968, 6.249], [7.059, 5.377, 13.076], [10.183, 0.298, 5.783], [0.75, 9.684, 6.346], [4.953, 0.424, 5.714], [7.846, 7.272, 9.663], [9.308, 1.839, 7.731], [2.969, 4.371, 10.945], [8.686, 2.109, 12.001], [4.334, 1.776, 9.793], [0.666, 5.363, 5.274], [6.073, 1.426, 6.396], [3.725, 6.947, 6.579], [9.153, 5.271, 6.548], [5.13, 4.514, 8.388], [2.334, 4.859, 9.533], [8.735, 3.442, 11.061], [10.303, 4.247, 6.089], [4.221, 5.457, 6.122], [9.785, 3.249, 9.847], [1.081, 0.036, 9.343], [7.68, 0.701, 14.123], [6.338, 4.711, 9.584], [3.804, 10.355, 7.981], [9.335, 4.596, 12.046], [2.442, 7.147, 5.643], [4.506, 8.368, 6.342], [0.769, 9.697, 7.979], [0.193, 8.203, 5.88], [7.424, 1.369, 12.68], [6.977, 0.24, 11.674], [7.91, 7.113, 8.043], [4.909, 0.551, 8.931], [9.812, 6.755, 14.046], [7.689, 4.542, 8.614], [7.098, 3.746, 10.762], [3.37, 6.848, 8.176], [5.189, 9.881, 10.032], [4.666, 4.493, 10.99], [7.809, 0.698, 15.725], [1.064, 6.898, 24.178], [1.056, 2.896, 22.61], [1.064, 5.421, 22.794], [4.562, 1.644, 24.191], [2.176, 5.577, 17.67], [7.918, 8.097, 20.45], [2.814, 5.747, 24.61], [8.23, 3.927, 16.578], [2.324, 1.36, 19.549], [6.275, 6.749, 17.481], [6.312, 4.307, 23.084], [6.314, 0.496, 24.617], [1.06, 1.641, 24.19], [8.06, 10.674, 22.796], [8.403, 6.349, 19.483], [9.951, 4.83, 17.24], [1.486, 9.218, 18.666], [9.782, 4.206, 20.894], [5.037, 2.578, 16.457], [4.535, 8.215, 20.556], [8.063, 6.897, 24.181], [4.559, 8.145, 22.603], [1.062, 10.676, 22.789], [1.423, 3.91, 16.696], [2.811, 2.938, 24.565], [8.057, 2.897, 22.605], [4.818, 1.124, 17.862], [6.444, 5.22, 19.284], [6.315, 8.187, 24.558], [8.062, 1.646, 24.189], [4.563, 10.672, 22.802], [2.812, 4.305, 23.089], [6.845, 10.072, 16.481], [6.095, 6.917, 20.368], [2.842, 9.38, 21.015], [6.312, 9.431, 20.843], [6.312, 9.559, 23.086], [9.811, 9.562, 23.075], [6.208, 10.458, 18.716], [2.914, 10.52, 18.288], [4.784, 1.321, 15.013], [4.563, 6.892, 24.186], [2.806, 8.19, 24.556], [9.805, 2.941, 24.567], [8.058, 8.147, 22.596], [1.118, 2.52, 20.52], [7.01, 1.354, 19.713], [9.813, 5.752, 24.608], [4.562, 5.421, 22.795], [8.218, 3.855, 18.78], [9.813, 8.192, 24.546], [1.175, 8.325, 20.352], [4.559, 2.893, 22.605], [2.811, 9.558, 23.081], [2.414, 10.482, 16.3], [4.461, 4.986, 19.143], [2.505, 4.11, 20.948], [0.589, 2.095, 16.586], [8.173, 2.658, 20.532], [9.814, 0.497, 24.606], [6.312, 5.746, 24.609], [9.864, 1.632, 20.466], [9.755, 8.911, 20.826], [3.436, 0.317, 14.125], [2.808, 0.495, 24.609], [1.507, 1.088, 14.066], [8.062, 5.424, 22.793], [1.064, 8.146, 22.592], [6.309, 2.938, 24.56], [9.81, 4.309, 23.09], [6.63, 4.127, 20.896], [7.543, 8.873, 18.583], [3.237, 3.156, 16.778], [8.806, 5.203, 13.778], [5.709, 5.735, 15.825], [2.68, 5.286, 19.406], [9.081, 7.858, 16.538], [0.689, 0.459, 15.579], [2.962, 6.988, 20.248], [3.886, 5.839, 15.675], [6.184, 4.315, 17.28], [1.464, 4.586, 14.825], [2.344, 5.354, 12.073], [5.815, 4.037, 14.939], [9.298, 0.328, 16.098], [5.557, 4.174, 12.794], [0.999, 3.82, 18.947], [7.405, 8.162, 16.719], [7.791, 5.626, 15.582], [6.226, 2.457, 12.855], [4.139, 8.975, 14.083], [3.864, 3.905, 13.464], [0.589, 6.442, 19.727], [0.372, 9.211, 14.701], [9.893, 5.116, 19.18], [6.224, 7.636, 14.993], [4.5, 9.298, 18.835], [1.9, 7.216, 14.045], [2.778, 5.559, 13.943], [7.299, 2.072, 16.431]]}, "run_times": ["melt and quench of 2 cells with the learned potential PET-MAD, 64 runs (172 atoms): 3,466 to 6,627 s each on 4 vCPUs (AMD EPYC, Intel Xeon).", "r²SCAN relaxation, 128 runs (172 atoms): 137 to 808 s each on 16 vCPUs (AMD EPYC, Intel Xeon).", "HSE06 single point, 4 runs (172 atoms): 474 to 618 s each on 16 vCPUs (AMD EPYC)."]}